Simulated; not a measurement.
{"formula": "SrCaYRuO6", "space_group": "Pc", "property": "lattice thermal conductivity", "of": {"temperature_K": 600}, "method": {"name": "the phonons' Boltzmann equation with three-phonon, four-phonon and isotope scattering but none by spins, and wave-like tunnelling between branches, on forces from r²SCAN", "program": "The DFT code, phono3py 4.13 and FourPhonon 1.3, with our own scripts for the force constants", "known_error": "In our test of r²SCAN near 300 K on 7 crystals with such strongly damped phonons, it was typically a factor of 1.4 from the measured value, and mostly too low. None of those was a metal or a magnet, or held hydrogen."}, "notes": ["Sr and Ca are ordered here on sites with like surroundings, over which a real sample may mix them at random. The conductivity is the ordered model's. Scattering by disorder is left out, so the disordered alloy's may be several times lower, above all where it mixes unlike masses.", "The conductivity is a mean over directions, for the perfect lattice as it is at 0 K, whether or not that survives to this temperature.", "The force constants were fitted to the forces in 70 randomly displaced supercells, with Born charges found by perturbation theory with PBEsol+U, on the crystal as relaxed in that, with a U of 3.5 eV on Ru.", "The forces are those of the antiferromagnetic state that was calculated, at 0 K. Heat that the spins carry is left out, and so is their scattering of phonons. That scattering would lower the lattice's part, above all where the spins are disordered. In our test at 300 K, MnF₂, MnO and MnTe, and NiO and Fe₂O₃ with a U, came out at 0.7 to 1.4 times their measured conductivities, but Cr₂O₃ at 3.4 times.", "The strongest bonds set the cubic forces' share, which says little of a loosely held atom.", "The carriers' medians are weighted by the heat that each mode carries, and that of the free path needn't be the product of the other two. These medians follow whichever modes still carry the heat, so more scattering can raise them.", "Branches are counted from the lowest at each wavevector.", "The phonons' mesh has 315 wavevectors, and a listed mode's share of the heat is that of all its equivalent wavevectors together. The modes nearest Γ also stand for the longer waves that the mesh misses, so their shares, and those of the lowest frequencies, depend on the mesh. The four-phonon rates are sampled at random, so the lifetime and share of a mode that is scattered mostly that way can be far off.", "Tunnelling between branches is in the conductivity, and is left out of the shares of the heat and of the medians.", "The heat capacity and the diffusivity too are the vibrations' alone.", "Wavevectors q are in the reciprocal axes of the conventional cell.", "The remaining notes are on the crystal's structure and ground state.", "r²SCAN can choose the wrong magnetic order, or give one to a crystal that really has none."], "caution": "Some of these results are doubtful; see the notes after them.", "structure": {"cell": {"a": 5.656, "b": 5.798, "c": 9.804, "beta": 124.66}, "sites": [["Sr", "2a", 0, 0.21, 0], ["Ca", "2a", 0.4732, 0.3051, 0.5002], ["Y", "2a", 0.7402, 0.2457, 0.2508], ["Ru", "2a", 0.2392, 0.251, 0.7491], ["O", "2a", 0.014, 0.4519, 0.7938], ["O", "2a", 0.1139, 0.031, 0.3035], ["O", "2a", 0.3864, 0.4794, 0.1994], ["O", "2a", 0.4707, 0.0652, 0.6989], ["O", "2a", 0.5531, 0.2866, 0.9822], ["O", "2a", 0.9033, 0.2246, 0.5179]], "relaxed_in": "r²SCAN", "starting_structure": "a calculated one from the Materials Project"}, "values": {"conductivity_W_per_m_K": 1.7, "conductivity_by_axis_W_per_m_K": {"a": 1.7, "b": 1.7, "c": 1.6}, "principal_conductivities_W_per_m_K": [1.6, 1.7, 1.8], "isotopically_pure_conductivity_W_per_m_K": 1.7, "conductivity_in_100_nm_grains_W_per_m_K": 1.5, "frequency_below_which_heat_is_carried_in_100_nm_grains_cm-1": {"50%": 63, "90%": 210}, "percent_of_heat_by_the_lowest_three_branches_in_100_nm_grains": 73, "lattice_thermal_diffusivity_mm2_per_s": 0.57, "isochoric_heat_capacity_MJ_per_m3_K": 2.95, "heat_carriers": {"median_free_path_nm": 14, "median_speed_km_per_s": 3.5, "median_lifetime_ps": 2.9, "percent_of_heat_capacity_that_carries_half_the_heat": 0.31}, "frequency_below_which_heat_is_carried_cm-1": {"50%": 58, "90%": 188}, "percent_of_heat_by_frequency_cm-1": {"0 to 50": 32, "50 to 100": 48, "100 to 150": 6, "150 to 200": 6, "200 to 250": 2, "250 to 300": 2, "over 300": 5}, "percent_of_heat_by_branch": {"1": 24, "2": 26, "3": 27, "4": 2, "5": 2, "6": 1, "7 to 60": 17}, "modes_that_carry_the_most_heat": [{"branch": 3, "at": "q = (0, 0, 1/5)", "equivalent_wavevectors": 2, "frequency_cm-1": 59, "speed_km_per_s": 6.8, "lifetime_ps": 5.0, "percent_of_heat": 4.0}, {"branch": 3, "at": "q = (1/9, 0, 0)", "equivalent_wavevectors": 2, "frequency_cm-1": 51, "speed_km_per_s": 6.1, "lifetime_ps": 6.2, "percent_of_heat": 4.0}, {"branch": 3, "at": "q = (0, 1/7, 0)", "equivalent_wavevectors": 2, "frequency_cm-1": 56, "speed_km_per_s": 6.4, "lifetime_ps": 4.4, "percent_of_heat": 3.6}, {"branch": 3, "at": "q = (1/9, 0, −1/5)", "equivalent_wavevectors": 2, "frequency_cm-1": 50, "speed_km_per_s": 6.5, "lifetime_ps": 5.3, "percent_of_heat": 3.6}, {"branch": 3, "at": "q = (0, 1/7, 1/5)", "equivalent_wavevectors": 4, "frequency_cm-1": 78, "speed_km_per_s": 6.0, "lifetime_ps": 2.9, "percent_of_heat": 3.3}, {"branch": 2, "at": "q = (0, 1/7, 0)", "equivalent_wavevectors": 2, "frequency_cm-1": 34, "speed_km_per_s": 4.0, "lifetime_ps": 9.9, "percent_of_heat": 3.2}, {"branch": 3, "at": "q = (1/9, 1/7, −1/5)", "equivalent_wavevectors": 4, "frequency_cm-1": 76, "speed_km_per_s": 6.2, "lifetime_ps": 2.6, "percent_of_heat": 3.0}, {"branch": 1, "at": "q = (1/9, 0, 0)", "equivalent_wavevectors": 2, "frequency_cm-1": 30, "speed_km_per_s": 3.8, "lifetime_ps": 12, "percent_of_heat": 2.9}], "heat_capacity_weighted_anharmonic_linewidth_percent_of_frequency": 6.4, "cubic_forces_at_classical_thermal_displacements_percent_of_harmonic": 21, "four_phonon_percent_of_heat_carrying_phonons_scattering": 18, "tunnelling_percent_of_conductivity": 40}, "ground_state": {"method": "r²SCAN", "program": "dft", "energy_above_hull_meV_per_atom": 17, "magnetic_order": "antiferromagnetic"}, "notes_on_the_results": {"notes": ["The direction of the lowest principal value lies 22° from c.", "The conductivity would be 15% higher without four-phonon scattering, and unchanged in the relaxation-time approximation.", "Our own correction for the longest sound waves, which phono3py's mesh samples poorly, gives 13% of the conductivity.", "The grains' walls are taken to scatter every phonon. The conductivity in grains includes 0.68 W/(m K) of tunnelling, which was calculated again with the walls' scattering added to the modes' widths.", "Tunnelling isn't calculated again for the mean values without four-phonon scattering and with one isotope of each element, but is held at 0.68 W/(m K).", "By the fitted force constants, the lowest optical mode at Γ is 93 cm⁻¹, with 30% of its kinetic energy on Sr, 24% on O, 17% on Ru, 16% on Y and 13% on Ca; and the lowest mode of the waves that double the cell, at q = (0, 0, 1/2), is 62 cm⁻¹, with 25% of its kinetic energy on Sr, 24% on O, 23% on Y and 19% on Ru. A mode can be low because its atoms are heavy, so these shares needn't show which atom is held most loosely.", "At 600 K its phonons are strongly damped. Heat then also shifts their frequencies, which is left out, and can change the value by a third or more.", "A separate calculation of its harmonic spectrum, by frozen waves, found no imaginary mode at its own wavevectors.", "The remaining notes are on the crystal's structure and ground state.", "In rougher runs, whose k-points may differ, another magnetic order lies only 0.8 meV per Ru above the one that is given, and has a gap in r²SCAN that is about 0.3 eV narrower.", "Without a U, the gap in r²SCAN of a compound with moments on an open d shell can be several times too narrow.", "The ground state leaves out spin–orbit coupling, which is strong on Ru, and can change or remove the moments, and with them the order and any gap."]}, "run_times": {"this_property": ["Drawing of randomly displaced supercells: 8 s on 4 vCPUs (AMD EPYC).", "r²SCAN single point, 30 runs (spin-polarised): from 4 s (160 atoms, 4 k-points) to 10 s (200 atoms, 12 k-points) on one H100 GPU, summing to 2.6 min.", "r²SCAN single point, 28 runs (spin-polarised): from 54 s (160 atoms, 4 k-points) to 6.3 min (200 atoms, 4 k-points) on 16 vCPUs, summing to 58 min.", "r²SCAN single point, 16 runs (spin-polarised): from 84 s to 3.6 min (both of those: 120 atoms, 4 k-points) on 4 vCPUs, summing to 34 min.", "PBEsol+U single point, 2 runs (40 atoms, spin-polarised): 39 s (16 k-points) and 1.8 min (75 k-points) on 4 vCPUs (Intel Xeon).", "PBEsol+U relaxation (40 atoms, 16 k-points, spin-polarised, 6 steps): 1.9 min on 4 vCPUs (Intel Xeon 6975P-C).", "PBEsol+U single point with band energies, 2 runs (40 atoms, 75 k-points, spin-polarised): 6 s (bands at 51 k-points) and 7 s (bands at 69 k-points) on one H100 GPU.", "PBEsol+U DFPT permittivity and Born charges with their ground state (40 atoms, 32 k-points, 240-point k-mesh for the field's response in a reduced basis, spin-polarised): 13 min on 32 vCPUs (Intel Xeon).", "phono3py and FourPhonon, phonon Boltzmann transport with three-phonon scattering and randomly sampled four-phonon processes, after a fit of force constants to given forces (20 atoms, 315 three-phonon q-points): 9.8 min on 16 vCPUs (AMD EPYC).", "Together these used 28 vCPU-hours and 2.8 min of an H100."]}}